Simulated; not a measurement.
{"formula": "Y5Ga2Sb", "space_group": "I4/mcm", "property": "Bader charges", "method": {"name": "r²SCAN, with Bader's analysis of the density", "program": "our DFT code", "known_error": "In our tests on over 100 crystals, our DFT code's and VASP's mean charges of an element differed by 0.01 e in the median, and by about 0.3 e at most, in perchlorates, where our DFT code's match a calculation with all the electrons."}, "notes": ["Sites are numbered by element in the order of the structure's list, and are given only where an element's atoms differ by 0.05 e or more.", "A Bader charge is not an oxidation state: in a salt it's usually smaller, and in an alloy it also counts how the atoms share the space.", "Our own script averages the atoms' charges, and gives any maximum of the density on a bond between two like atoms of a non-metal or metalloid to those atoms.", "Electrons between the atoms, as in an electride, count as an atom's unless the density has a maximum there.", "The values leave out spin–orbit coupling."], "structure": {"cell": {"a": 8.081, "c": 12.99}, "sites": [["Y", "4c", 0, 0, 0], ["Y", "16l", 0.155, 0.655, 0.1422], ["Ga", "8h", 0.353, 0.853, 0], ["Sb", "4a", 0, 0, 0.25]], "relaxed_in": "r²SCAN", "starting_structure": "a calculated one from the Alexandria database"}, "values": {"mean_charges_e": {"Y": 1.36, "Ga": -2.19, "Sb": -2.13}, "charges_of_unlike_sites_e": {"Y1": 1.49, "Y2": 1.32}, "mean_basin_volumes_Å3": {"Y": 19.6, "Ga": 33.9, "Sb": 43.8}, "electrons_outside_the_atoms_per_formula_unit": 0.26}, "ground_state": {"method": "r²SCAN", "program": "our DFT code", "energy_above_hull_meV_per_atom": 11, "magnetic_order": "none"}, "notes_on_the_results": {"notes": ["The density has maxima away from the nuclei, whose 0.26 electrons per formula unit belong to no atom."]}, "run_times": {"this_property": ["Our DFT code, r²SCAN single point with Bader charges (16 atoms, 200 k-points): 42 s on 4 vCPUs (AMD EPYC)."]}}